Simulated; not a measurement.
{"formula": "Tl2SbF5", "space_group": "Cmcm", "property": "band gap", "method": {"name": "HSE06, without phonons or spin–orbit coupling, but for the values that name the coupling", "program": "dft"}, "notes": ["The change that spin–orbit coupling makes to the gap is from HSE06 made self-consistent with it.", "In our tests on five halides of Tl or Pb, HSE06's gap with the coupling was 0.4 to 1.0 eV narrower than the measured one.", "Coordinates of k are in the reciprocal axes of the conventional cell."], "structure": {"cell": {"a": 6.388, "b": 13.407, "c": 6.68}, "sites": [["Tl", "4c", 0, 0.0623, 0.25], ["Tl", "4c", 0, 0.7449, 0.25], ["Sb", "4c", 0, 0.4111, 0.25], ["F", "4c", 0, 0.2639, 0.25], ["F", "16h", 0.2294, 0.38, 0.0359]], "relaxed_in": "r²SCAN+rVV10", "starting_structure": "a calculated one from the Materials Project"}, "values": {"band_gap_eV": 4.43, "gap_type": "indirect", "valence_top_at": "Γ", "conduction_bottom_at": "zone-boundary point k = (0, 1, 0)", "least_direct_gap_eV": 4.49, "least_direct_gap_at": "Γ", "band_gap_with_spin_orbit_eV": 4.29, "least_direct_gap_with_spin_orbit_eV": 4.33}, "ground_state": {"method": "r²SCAN+rVV10", "program": "dft", "energy_above_hull_meV_per_atom": 0, "band_gap_eV": 3.74, "band_gap_with_spin_orbit_eV": 3.59, "magnetic_order": "none"}, "notes_on_the_results": {"on_the_method": {"known_error": "In our tests on ten ionic halides to which it gave 4 to 6 eV, HSE06 was 1.1 to 2.6 eV narrower than the measured band gap."}}, "run_times": {"this_property": ["HSE06 single point with band energies, 2 runs (16 atoms, 3×3×3 k-mesh): 9 s (bands at 1 k-point) and 20 s (bands at 5 k-points) on 16 vCPUs.", "HSE06+SOC single point with band energies (16 atoms, 3×3×3 k-mesh, bands at 1 k-point): 44 s on 32 vCPUs (AMD EPYC).", "Together these used 31 vCPU-minutes."]}}